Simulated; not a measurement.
{"formula": "KNp(SO4)2", "space_group": "P-1", "property": "orbital make-up of the electronic states", "method": {"name": "r²SCAN+U (U = 1 eV on Np), with Löwdin's projections of the states", "program": "dft", "known_error": "We haven't tested it with a U on an f shell, and without a U another choice of orbitals often changes a share by 10 to 60% of itself, and typically moves a centre by 0.1 eV, or by 0.3 for an early metal's d and 0.7 for a metal's p."}, "notes": ["The DFT code projects the states on free atoms' orbitals, made orthogonal by Löwdin's method, and our own script averages over energy, so counts and shares are approximate.", "A shell's centre is the mean energy of the middle 80% of its filled states, over all its element's atoms, and its marks are the means around their 10% and 90% points. Its count includes its share of the bonds, so a formally empty shell has one too.", "What a shell has below the lowest energy that is counted, as in the 2s bands of N, O and F, is left out, so its count can be short.", "Energies are from the valence-band top, and states are counted down to −12 eV, or −17 for K 3p. A shell may have gaps between its marks, so its centre is a mean and needn't be a level. Weight in a distant band can pull a mark far out, and the centre too.", "The U lowers the filled states of the shell that it acts on and raises the empty ones, so these figures depend on its size.", "In reality the 5f states of Np are much changed by spin–orbit coupling and by correlation, which are left out, so their figures are only a rough guide.", "The shares of the highest filled and the lowest empty state are means over any states that are degenerate with them. Those within 0.3 eV can differ, since a flatter band nearby can outweigh that state.", "The rest of the states lies in shells that aren't named, such as most elements' outer s, or in no orbital, as between the atoms. Most metals' empty p shells aren't projected on, so their neighbours' counts and shares take in part of that weight.", "The d shell of Np is wide enough to take in part of the neighbours' states, so its weight in the filled states can be too high.", "The remaining notes are on the crystal's structure and ground state.", "The ground state's moments on neptunium are the spins alone, without the orbital moments that spin–orbit coupling brings. The real moments on neptunium, and their order, may be quite different, or they may vanish.", "With spin–orbit coupling a gap in r²SCAN+U is usually too narrow, so it needn't be nearer the real one than the gap without.", "r²SCAN+U can choose the wrong magnetic order, or give one to a crystal that really has none."], "caution": "The crystal's structure or ground state is in some doubt; see the notes after the results.", "values": {"filled_shells": {"K 3p": {"electrons_per_atom": 6.0, "centre_eV": -12.6, "lower_mark_eV": -12.7, "upper_mark_eV": -12.4}, "Np 6d": {"electrons_per_atom": 1.1, "centre_eV": -6.16, "lower_mark_eV": -9.7, "upper_mark_eV": -3.0}, "Np 5f": {"electrons_per_atom": 4.2, "centre_eV": -0.13, "lower_mark_eV": -1.4, "upper_mark_eV": 0.0}, "S 3p": {"electrons_per_atom": 1.2, "centre_eV": -8.23, "lower_mark_eV": -8.7, "upper_mark_eV": -6.6}, "O 2p": {"electrons_per_atom": 4.8, "centre_eV": -4.9, "lower_mark_eV": -8.7, "upper_mark_eV": -2.6}}, "shares_within_0.3_eV_of_the_valence_band_top_percent": {"Np 5f": 96, "O 2p": 3, "the rest": 1}, "shares_within_0.3_eV_of_the_conduction_band_bottom_percent": {"Np 5f": 93, "Np 6d": 4, "O 2p": 2, "the rest": 1}, "shares_of_the_highest_filled_state_percent": {"Np 5f": 93, "O 2p": 5, "Np 6d": 1, "the rest": 1}, "shares_of_the_lowest_empty_state_percent": {"Np 5f": 94, "Np 6d": 4, "O 2p": 1, "the rest": 1}, "other_spins_edge_below_the_valence_band_top_eV": 2.23, "other_spins_edge_above_the_conduction_band_bottom_eV": 0.83, "top_and_bottom_have_opposite_spins": false}, "structure": {"cell": {"a": 5.44, "b": 7.008, "c": 8.392, "alpha": 86.29, "beta": 88.02, "gamma": 88.44}, "sites": [["K", "2i", 0.2479, 0.3479, 0.1808], ["Np", "2i", 0.318, 0.1802, 0.697], ["S", "2i", 0.2239, 0.6928, 0.5471], ["S", "2i", 0.2408, 0.8274, 0.0706], ["O", "2i", 0.0153, 0.7158, 0.1039], ["O", "2i", 0.0273, 0.2263, 0.4789], ["O", "2i", 0.2152, 0.549, 0.6823], ["O", "2i", 0.2313, 0.9253, 0.9109], ["O", "2i", 0.269, 0.9611, 0.1988], ["O", "2i", 0.327, 0.6108, 0.401], ["O", "2i", 0.3912, 0.8513, 0.5794], ["O", "2i", 0.4614, 0.6961, 0.0776]], "relaxed_in": "r²SCAN+U (U = 1 eV on Np)", "starting_structure": "a measured one from the Crystallography Open Database"}, "ground_state": {"method": "r²SCAN+U", "program": "dft", "energy_above_hull_meV_per_atom": 0, "magnetic_order": "ferromagnetic", "kind_of_order_is_decided_in_this_method": false}, "notes_on_the_results": {"notes": ["The highest energy at which K 3p holds most of the states is −12.51 eV, and the next band begins 1.00 eV above that.", "The remaining notes are on the crystal's structure and ground state.", "The magnetic order is undecided, since the lowest states are too close to rank with confidence.", "The gap depends on the order: in r²SCAN+U and on the same k-points, another state, with opposed spins and no net moment, has a gap that is 0.06 eV wider.", "The electrons with a U may settle in several states, and this is the lowest that a search found in this cell."]}, "run_times": {"this_property": ["r²SCAN+U single point with density of states (24 atoms, 60 k-points, 560-point k-mesh for the density of states, spin-polarised): 2.5 min on 16 vCPUs (AMD EPYC)."]}}